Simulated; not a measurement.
{"formula": "Cu2InAlSe2S2", "space_group": "P1", "property": "Seebeck coefficient against doping and temperature", "of": {"carriers": "electrons"}, "method": {"name": "Boltzmann equation at a constant relaxation time, on HSE06's bands with spin–orbit coupling, as our own script fitted them to its levels and r²SCAN's", "program": "The DFT code and BoltzTraP2 26.3.1", "known_error": "In our tests on 16 doped crystals with gaps under 1 eV in r²SCAN, it missed 66 measured coefficients by 20 μV/K in the median, and nine in ten by under 70."}, "notes": ["BoltzTraP2 interpolated the bands from 685 k-points that symmetry leaves distinct, and misses further points near the edges by about 2 meV.", "Each mass is that of one parabolic band with as many electrons and the same conductivity or Seebeck coefficient.", "The values without an axis are for grains of all orientations side by side. In so low a symmetry the axes are the conductivity's principal ones, which are found anew at each doping and temperature.", "While one sign of carrier conducts, the coefficient depends on how the relaxation time changes with energy, and not on its length. The second set of values has scattering in proportion to the density of states, which in doped crystals missed measurements by more, nearly always falling short, and sometimes had the wrong sign.", "The highest power factor is sought among the dopings of 10¹⁷ to 10²¹ per cm³ that give the coefficient the carriers' own sign, and leave the Fermi level within 0.5 eV of the gap.", "Doping only moves the Fermi level in the static crystal's bands, which is crude at 10²¹ per cm³. Phonon drag and polarons are left out, and whether the crystal can be so doped or so heated isn't calculated.", "The remaining notes are on the crystal's structure and ground state.", "r²SCAN puts Cu's and Ag's filled d levels too high, so such a compound's gap is typically 0.6 to 1.1 eV too narrow, and can close."], "caution": "Some of these results are doubtful; see the notes after them.", "structure": {"cell": {"a": 5.549, "b": 5.551, "c": 6.771, "alpha": 114.16, "beta": 113.85, "gamma": 89.99}, "sites": [["Cu", "1a", 0, 0, 0], ["Cu", "1a", 0.2832, 0.7797, 0.4997], ["In", "1a", 0.7431, 0.2795, 0.4994], ["Al", "1a", 0.5016, 0.5426, 0.9993], ["Se", "1a", 0.1521, 0.1461, 0.7635], ["Se", "1a", 0.8877, 0.4157, 0.2354], ["S", "1a", 0.3633, 0.8808, 0.2343], ["S", "1a", 0.6178, 0.6704, 0.7644]], "relaxed_in": "r²SCAN", "starting_structure": "a calculated one from the Open Quantum Materials Database"}, "values": {"net_doping_per_cm3": [1e+18, 1e+19, 1e+20, 1e+21], "seebeck_coefficient_microvolt_per_K": {"300 K": [-276, -108, -29, null], "600 K": [-366, -180, -59, null], "900 K": [-422, -232, -88, null]}, "seebeck_coefficient_with_scattering_by_density_of_states_microvolt_per_K": {"300 K": [-226, -70, -8, null], "600 K": [-310, -129, -18, null], "900 K": [-361, -172, -31, null]}, "seebeck_coefficient_by_axis_microvolt_per_K": {"best conducting": {"300 K": [-275, -108, -30, null], "600 K": [-366, -181, -59, null], "900 K": [-423, -233, -89, null]}, "second": {"300 K": [-276, -108, -30, null], "600 K": [-366, -181, -59, null], "900 K": [-423, -232, -89, null]}, "third": {"300 K": [-275, -108, -29, null], "600 K": [-365, -180, -57, null], "900 K": [-421, -230, -85, null]}}, "conductivity_over_relaxation_time_1e18_per_ohm_m_s": {"300 K": [0.15, 1.4, 10, null], "600 K": [0.14, 1.3, 10, null], "900 K": [0.13, 1.2, 9.6, null]}, "conductivity_over_relaxation_time_by_axis_1e18_per_ohm_m_s": {"best conducting": {"300 K": [0.16, 1.5, 11, null], "600 K": [0.14, 1.4, 11, null], "900 K": [0.13, 1.3, 10, null]}, "second": {"300 K": [0.15, 1.5, 11, null], "600 K": [0.14, 1.4, 11, null], "900 K": [0.13, 1.3, 10, null]}, "third": {"300 K": [0.13, 1.3, 9.2, null], "600 K": [0.12, 1.2, 9.0, null], "900 K": [0.11, 1.1, 8.5, null]}}, "undoped_seebeck_coefficient_microvolt_per_K": {"900 K": -642}, "undoped_seebeck_coefficient_with_scattering_by_density_of_states_microvolt_per_K": {"900 K": -944}, "undoped_seebeck_coefficient_by_axis_microvolt_per_K": {"best conducting": {"900 K": -576}, "second": {"900 K": -673}, "third": {"900 K": -684}}, "undoped_conductivity_over_relaxation_time_1e18_per_ohm_m_s": {"900 K": 0.00015}, "undoped_conductivity_over_relaxation_time_by_axis_1e18_per_ohm_m_s": {"best conducting": {"900 K": 0.00016}, "second": {"900 K": 0.00015}, "third": {"900 K": 0.00013}}, "undoped_carriers_of_each_sign_per_cm3": {"900 K": 980000000000000.0}, "fermi_level_above_the_conduction_band_bottom_eV": {"300 K": [-0.01, 0.08, 0.35, null], "600 K": [-0.09, 0.05, 0.34, null], "900 K": [-0.19, 0.01, 0.33, null]}, "conductivity_mass_in_electron_masses": {"300 K": [0.19, 0.2, 0.27, null], "600 K": [0.21, 0.21, 0.28, null], "900 K": [0.22, 0.23, 0.29, null]}, "seebeck_mass_in_electron_masses": {"300 K": [0.18, 0.18, 0.21, null], "600 K": [0.18, 0.19, 0.21, null], "900 K": [0.19, 0.19, 0.22, null]}, "highest_power_factor_over_relaxation_time_1e10_W_per_m_K2_s": {"300 K": 1.7, "600 K": 4.5, "900 K": 8.1}, "doping_at_that_power_factor_per_cm3": {"300 K": 7e+18, "600 K": 2e+19, "900 K": 4e+19}, "seebeck_coefficient_at_that_power_factor_microvolt_per_K": {"300 K": -134, "600 K": -136, "900 K": -137}, "gap_of_these_bands_eV": 1.71}, "ground_state": {"method": "r²SCAN", "program": "dft", "energy_above_hull_meV_per_atom": 42, "magnetic_order": "none"}, "notes_on_the_results": {"notes": ["The bands are r²SCAN's, corrected by a fit to HSE06's own levels at 46 k-points. Near the edges the fit misses a point that is left out of it by about 7 meV, on average.", "The bands have a gap of 1.71 eV, against a gap of 0.91 eV in r²SCAN with spin–orbit coupling.", "Within 0.3 eV of their bottom, the conduction bands have minima at Γ (one valley).", "The undoped values hang on the gap, and the coefficient above all on the assumption that electrons and holes have the same relaxation time. At 900 K they hold only for a perfect crystal, since a real one's defects can outnumber so few carriers. At 900 K the coefficient can be tens of μV/K off, since the sums count no state over 18 kT from the Fermi level. At 300 and 600 K the gap is too wide for the sums to give them.", "A null Seebeck coefficient at one doping is where the Fermi level would lie over 0.5 eV beyond the gap, which wasn't calculated."]}, "run_times": {"this_property": ["r²SCAN+SOC single point with band energies, 9 runs (8 atoms, 150 k-points): from 24 s (bands at 13 k-points) to 55 s (bands at 101 k-points) on 16 vCPUs (AMD EPYC), summing to 6.5 min.", "Gaussian-process model of a hybrid's correction to the bands, 3 runs: 4 to 6 s each on 4 vCPUs (AMD EPYC), summing to 15 s.", "HSE06+SOC single point with band energies, 2 runs (8 atoms, 3×3×3 k-mesh, light settings): 82 s (bands at 14 k-points) and 2.0 min (bands at 18 k-points) on 16 vCPUs (AMD EPYC).", "BoltzTraP2, band interpolation and Boltzmann transport (8 atoms, 10 bands, 685 irreducible k-points): 13 s on 4 vCPUs (Intel Xeon).", "BoltzTraP2, band interpolation and search for valleys (8 atoms, 10 bands, 685 irreducible k-points): 11 s on 4 vCPUs (AMD EPYC).", "Together these used 2.7 vCPU-hours."]}}